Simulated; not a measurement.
{"material": "amorphous SiO₂/largely crystalline HfO₂ with an oxide layer of 75% Ba and 25% Sc", "family": "dipole layers between amorphous silica and largely crystalline hafnia", "design": {"dopant": "Ba", "codopant": "Sc", "share": 25}, "added_cations_1e14_per_cm2": {"Ba": 5.44, "Sc": 1.81}, "method": "Learned potentials made this structure. NEP89 quenched the two films, and PET-MAD relaxed them, and then, with every mass set to 25 u, melted the middle of the stack at 5000 K, held it at 3200 K for 4.5 ps, cooled it to 1400 K in 9 ps and then to 100 K, and relaxed it. r²SCAN at 500 eV (PAW, Γ point, dipole correction) then relaxed it for up to 12 steps, towards 0.12 eV/Å. Atoms tagged 0 stayed where the potentials put them, and those tagged 2 moved as one body. The undoped stacks' and crystalline oxides' values were calculated beforehand in the DFT code, with the same PAW files. A threshold shift is the vacuum step of a blank, which is the same stack with a layer of HfO₂, less this stack's.", "check_against_measurements": "This method missed its check: for six elements, differences between mean shifts were 0.32 V off, where 0.25 was allowed and predicting no change gives 0.44. That supports a large change's direction, and not its size. The other quantities are unchecked. No measured shift was compared for Ba. Measured with Sc alone, in other stacks: −0.05 V for a whole film of its oxide, with fixed charge taken out (Adachi et al., ECS Transactions 11(4), 157, 2007).", "limits": "There is no silicon channel, gate metal or fixed charge, and the layer was put at the interface by hand. The potentials have no explicit long-range electrostatics. PET-MAD's energies favour large dipoles more than r²SCAN's do, so it probably exaggerates differences between layers. The slab's free faces can set its gap. The melt's height is fixed by an assumed volume for each oxide, which the added thickness mostly repeats.", "note": "This is one small glass. Its step scatters from glass to glass by 0.6 to 1.2 V, depending on the layer, so only the mean of many is a prediction. A state's shares are as the DFT code divides it among the atoms, and another division would give other shares.", "zero_of_the_shifts": "The blank only adds HfO₂ to HfO₂, which should shift nothing, yet its vacuum step lies 0.26 ± 0.05 V from that of the stack with no layer, for an unknown cause. So the zero of these shifts is unsure by about that much, and those from the blank were mostly more negative than the measured ones.", "threshold_shift_of_all_cells_V": {"mean": -1.13, "standard_error": 0.088, "cells": 126, "mean_from_the_stack_with_no_layer": -0.873}, "r2SCAN": {"vacuum_step_hafnia_less_silica_eV": -0.514, "slab_gap_eV": 4.041, "highest_filled_state_shares": {"O": 0.94, "Si": 0.04, "Hf": 0.0, "Ba": 0.02, "Sc": 0.0}, "lowest_empty_state_shares": {"O": 0.57, "Si": 0.1, "Hf": 0.03, "Ba": 0.14, "Sc": 0.16}, "threshold_shift_V": -1.07, "largest_force_left_eV_per_angstrom": 0.059, "dopants": {"Ba": {"effective_coordination_number": 4.93, "oxygen_bond_angstrom": 2.699, "share_of_its_oxygens_on_Si": 0.58, "share_of_its_oxygens_on_Hf": 0.38}, "Sc": {"effective_coordination_number": 4.29, "oxygen_bond_angstrom": 1.998, "share_of_its_oxygens_on_Si": 0.12, "share_of_its_oxygens_on_Hf": 0.75}}, "Si_O_Si_bridges": 43, "oxygens_on_one_Si": 10, "O_O_bonds": 0}, "structure_from_the_learned_potentials": {"cell_angstrom": [10.5, 10.5, 30.0], "elements": "O O Si O O O O Si O O O Si O O O Si O Si Si O O O O O O O Si O Si Si O O O Si O O Si O Si O Si O O O O Si O O Si O Si O O O O Si O O Si O O Si Si O O Si Si O Si Si O O O Hf O Hf O Hf Hf Hf Hf Hf O O O O O Hf O O O O O O O Hf O Hf O Hf O Hf O O Hf O Hf O Hf O O O Hf O O O O Hf O O O O O Hf O Hf Hf O O O Hf O Hf O O O O Hf O Hf O O O O O O O O Ba Sc O Ba O Ba O O Ba Ba Sc Ba O", "tags": "01110110011110011111010011011001010100000110011000001100011110110000110111122212122222121112121122212221112212111122212212121121121111112222212111111111111111111", "positions_angstrom": [[8.967, 6.445, 8.497], [6.94, 0.438, 13.095], [1.302, 4.043, 12.356], [5.052, 6.915, 9.954], [9.405, 0.626, 8.383], [9.053, 6.173, 12.718], [9.139, 4.787, 10.532], [9.169, 3.607, 6.628], [5.308, 5.463, 5.669], [0.876, 0.084, 14.681], [8.51, 8.815, 12.511], [8.913, 7.564, 13.476], [6.189, 9.176, 11.212], [7.286, 8.563, 8.26], [1.901, 3.538, 7.91], [7.435, 9.936, 11.986], [8.219, 0.267, 10.749], [2.018, 4.319, 9.336], [9.503, 10.419, 9.814], [2.592, 9.504, 9.978], [4.008, 9.13, 7.749], [3.632, 4.75, 9.534], [6.119, 5.39, 8.102], [0.86, 5.498, 9.17], [2.651, 0.974, 11.642], [4.588, 2.592, 12.468], [3.455, 10.267, 8.745], [5.542, 0.798, 16.045], [1.714, 10.345, 11.062], [6.698, 5.622, 6.55], [3.082, 10.198, 5.588], [0.347, 0.455, 10.503], [2.336, 0.606, 7.921], [3.216, 1.91, 12.833], [7.866, 4.524, 6.203], [10.223, 3.826, 12.658], [9.377, 0.523, 6.756], [7.292, 7.122, 6.194], [1.704, 3.716, 6.307], [3.676, 7.601, 5.454], [1.979, 0.696, 6.326], [1.281, 9.274, 12.239], [5.616, 6.997, 12.487], [3.804, 6.419, 7.634], [4.608, 0.813, 9.268], [1.016, 9.149, 13.841], [2.532, 8.912, 14.499], [8.884, 2.026, 6.304], [8.414, 7.812, 9.171], [9.402, 3.874, 8.213], [4.685, 5.792, 8.825], [0.396, 0.261, 6.178], [1.647, 3.637, 10.752], [1.825, 5.479, 12.765], [2.661, 4.949, 5.744], [9.754, 5.168, 9.118], [0.123, 4.007, 5.946], [10.418, 8.033, 14.083], [4.338, 1.3, 16.951], [3.813, 2.845, 17.005], [7.611, 7.207, 10.451], [7.172, 8.71, 6.626], [8.901, 4.647, 12.143], [3.011, 0.287, 16.579], [8.358, 9.813, 6.258], [4.127, 9.036, 6.133], [3.829, 6.07, 6.051], [2.122, 2.226, 5.75], [6.158, 7.525, 11.099], [2.515, 0.003, 15.099], [5.762, 9.239, 5.961], [9.608, 8.81, 9.579], [7.676, 2.96, 17.03], [7.456, 3.161, 19.045], [0.335, 4.351, 20.798], [3.832, 9.371, 23.011], [0.33, 5.49, 24.491], [2.079, 1.534, 24.115], [3.852, 8.015, 18.632], [7.327, 4.127, 23.021], [5.612, 5.657, 20.347], [2.08, 6.787, 24.119], [9.07, 5.537, 22.54], [7.332, 7.935, 24.546], [9.068, 0.286, 22.528], [0.33, 7.932, 24.542], [5.471, 9.337, 18.896], [0.329, 4.124, 23.017], [7.241, 9.591, 20.859], [3.849, 9.556, 20.948], [3.888, 1.637, 20.779], [5.583, 8.256, 22.731], [10.06, 5.798, 16.058], [2.079, 5.536, 22.536], [2.187, 4.39, 18.816], [0.409, 8.396, 19.022], [7.327, 2.682, 24.544], [7.329, 9.373, 23.012], [9.076, 3.01, 22.728], [9.106, 5.836, 20.378], [9.079, 8.257, 22.727], [0.328, 9.372, 23.013], [7.324, 0.24, 24.486], [0.323, 6.972, 20.63], [7.24, 8.258, 19.027], [0.116, 8.724, 17.046], [9.075, 1.536, 24.114], [5.578, 3.01, 22.73], [2.274, 0.267, 20.457], [5.581, 5.539, 22.538], [1.892, 6.952, 18.644], [2.223, 9.432, 18.958], [0.454, 3.226, 19.004], [4.673, 1.2, 18.559], [3.831, 0.237, 24.484], [2.081, 3.007, 22.725], [0.33, 2.68, 24.537], [8.866, 0.375, 20.473], [5.577, 0.287, 22.526], [3.83, 7.931, 24.542], [7.462, 4.333, 20.809], [2.08, 8.257, 22.727], [7.373, 6.853, 20.627], [5.581, 6.786, 24.124], [7.075, 1.505, 20.095], [3.742, 3.007, 19.218], [5.578, 1.533, 24.114], [5.592, 3.989, 19.044], [3.785, 4.367, 20.868], [0.322, 0.239, 24.484], [5.421, 0.283, 20.339], [9.424, 1.917, 19.329], [2.084, 5.786, 20.363], [9.103, 7.095, 18.673], [3.409, 0.908, 14.119], [0.342, 9.927, 20.801], [7.326, 5.49, 24.502], [9.078, 6.787, 24.124], [3.826, 2.679, 24.544], [3.83, 4.123, 23.018], [2.077, 0.284, 22.532], [1.834, 1.838, 19.285], [3.83, 5.489, 24.493], [3.845, 6.814, 20.36], [7.545, 8.64, 17.082], [7.579, 3.859, 12.485], [2.044, 2.924, 13.278], [9.044, 9.64, 18.999], [9.315, 0.482, 16.779], [9.156, 7.508, 16.535], [9.116, 4.472, 18.74], [6.303, 2.614, 14.365], [3.89, 7.538, 16.781], [6.114, 2.252, 10.487], [5.76, 6.82, 18.704], [8.011, 7.506, 14.777], [2.188, 5.651, 16.257], [3.126, 7.211, 11.838], [9.242, 4.202, 16.68], [5.721, 8.698, 15.257], [0.222, 3.034, 17.026]]}, "structure_after_r2SCAN": {"cell_angstrom": [10.5, 10.5, 30.0], "elements": "O O Si O O O O Si O O O Si O O O Si O Si Si O O O O O O O Si O Si Si O O O Si O O Si O Si O Si O O O O Si O O Si O Si O O O O Si O O Si O O Si Si O O Si Si O Si Si O O O Hf O Hf O Hf Hf Hf Hf Hf O O O O O Hf O O O O O O O Hf O Hf O Hf O Hf O O Hf O Hf O Hf O O O Hf O O O O Hf O O O O O Hf O Hf Hf O O O Hf O Hf O O O O Hf O Hf O O O O O O O O Ba Sc O Ba O Ba O O Ba Ba Sc Ba O", "tags": "01110110011110011111010011011001010100000110011000001100011110110000110111122212122222121112121122212221112212111122212212121121121111112222212111111111111111111", "positions_angstrom": [[8.967, 6.445, 8.497], [6.927, 0.599, 12.892], [1.318, 3.947, 12.381], [5.056, 6.918, 9.946], [9.405, 0.626, 8.383], [9.201, 6.225, 12.497], [9.112, 4.709, 10.496], [9.169, 3.607, 6.628], [5.308, 5.463, 5.669], [1.047, -0.148, 14.79], [8.45, 8.851, 12.632], [8.975, 7.506, 13.409], [6.196, 9.189, 11.187], [7.286, 8.563, 8.26], [1.901, 3.538, 7.91], [7.441, 9.951, 11.954], [8.276, 0.207, 10.721], [2.011, 4.31, 9.342], [9.559, 10.397, 9.797], [2.607, 9.472, 9.957], [4.008, 9.13, 7.749], [3.613, 4.775, 9.539], [6.119, 5.39, 8.102], [0.86, 5.498, 9.17], [2.741, 0.876, 11.686], [4.542, 2.632, 12.58], [3.455, 10.267, 8.745], [5.906, 0.307, 15.921], [1.758, 10.308, 11.062], [6.698, 5.622, 6.55], [3.082, 10.198, 5.588], [0.406, 0.444, 10.482], [2.336, 0.606, 7.921], [3.225, 1.834, 12.901], [7.866, 4.524, 6.203], [10.23, 3.807, 12.63], [9.377, 0.523, 6.756], [7.292, 7.122, 6.194], [1.704, 3.716, 6.307], [3.676, 7.601, 5.454], [1.979, 0.696, 6.326], [1.275, 9.23, 12.204], [5.602, 7.026, 12.475], [3.804, 6.419, 7.634], [4.608, 0.813, 9.268], [1.121, 9.013, 13.81], [2.689, 8.728, 14.308], [8.884, 2.026, 6.304], [8.414, 7.812, 9.171], [9.402, 3.874, 8.213], [4.685, 5.792, 8.825], [0.396, 0.261, 6.178], [1.666, 3.612, 10.757], [1.942, 5.318, 12.877], [2.661, 4.949, 5.744], [9.754, 5.168, 9.118], [0.123, 4.007, 5.946], [10.474, 7.948, 14.016], [4.708, 0.763, 16.865], [4.11, 2.279, 16.907], [7.613, 7.228, 10.458], [7.172, 8.71, 6.626], [8.922, 4.649, 12.12], [3.408, -0.281, 16.5], [8.358, 9.813, 6.258], [4.127, 9.036, 6.133], [3.829, 6.07, 6.051], [2.122, 2.226, 5.75], [6.15, 7.546, 11.085], [2.709, -0.254, 15.075], [5.762, 9.239, 5.961], [9.644, 8.785, 9.554], [7.849, 2.348, 16.983], [7.649, 2.514, 19.015], [0.519, 3.696, 20.711], [4.014, 8.706, 22.928], [0.512, 4.824, 24.408], [2.261, 0.869, 24.032], [3.995, 7.359, 18.56], [7.509, 3.462, 22.938], [5.779, 5.006, 20.274], [2.262, 6.121, 24.036], [9.252, 4.872, 22.457], [7.514, 7.27, 24.463], [9.25, -0.379, 22.445], [0.512, 7.267, 24.459], [5.606, 8.695, 18.818], [0.511, 3.458, 22.934], [7.416, 8.933, 20.776], [4.021, 8.905, 20.861], [4.073, 0.969, 20.653], [5.765, 7.591, 22.648], [10.088, 5.218, 15.918], [2.261, 4.871, 22.453], [2.374, 3.751, 18.731], [0.56, 7.774, 18.927], [7.509, 2.017, 24.461], [7.511, 8.708, 22.929], [9.258, 2.345, 22.645], [9.282, 5.194, 20.306], [9.261, 7.591, 22.644], [0.51, 8.707, 22.93], [7.506, -0.425, 24.403], [0.482, 6.335, 20.553], [7.389, 7.61, 18.989], [0.24, 8.109, 16.967], [9.257, 0.871, 24.031], [5.76, 2.345, 22.647], [2.446, -0.388, 20.368], [5.763, 4.874, 22.455], [2.035, 6.313, 18.567], [2.396, 8.8, 18.856], [0.645, 2.574, 18.911], [5.046, 0.649, 18.459], [4.013, -0.428, 24.402], [2.263, 2.342, 22.642], [0.512, 2.015, 24.454], [9.048, -0.272, 20.393], [5.759, -0.378, 22.443], [4.012, 7.266, 24.459], [7.658, 3.676, 20.743], [2.262, 7.592, 22.644], [7.538, 6.194, 20.57], [5.763, 6.121, 24.041], [7.278, 0.853, 20.058], [3.938, 2.376, 19.138], [5.76, 0.868, 24.032], [5.792, 3.365, 18.987], [3.963, 3.699, 20.785], [0.503, -0.426, 24.401], [5.607, -0.368, 20.258], [9.604, 1.275, 19.245], [2.237, 5.134, 20.286], [9.248, 6.459, 18.592], [3.479, 0.836, 14.181], [0.515, 9.268, 20.701], [7.508, 4.825, 24.419], [9.26, 6.122, 24.04], [4.008, 2.014, 24.461], [4.012, 3.458, 22.935], [2.259, -0.381, 22.449], [2.033, 1.193, 19.19], [4.012, 4.824, 24.41], [4.003, 6.15, 20.276], [7.642, 8.044, 17.052], [7.585, 3.937, 12.561], [1.947, 2.743, 13.286], [9.187, 9.005, 18.916], [9.116, -0.161, 16.677], [9.259, 6.93, 16.463], [9.299, 3.837, 18.673], [6.324, 2.489, 14.465], [4.017, 6.894, 16.697], [6.123, 2.202, 10.63], [5.92, 6.173, 18.635], [8.124, 7.209, 14.701], [2.246, 5.016, 16.19], [3.097, 7.089, 11.809], [9.407, 3.586, 16.629], [5.753, 8.156, 15.258], [0.451, 2.506, 16.935]]}, "run_times": ["melt and quench of 2 cells with the learned potential PET-MAD, 64 runs (161 atoms): 2,143 to 4,355 s each on 4 vCPUs (AMD EPYC, Intel Xeon).", "r²SCAN relaxation, 127 runs (161 atoms): 105 to 1,159 s each on 16 vCPUs (AMD EPYC, Intel Xeon).", "HSE06 single point, 4 runs (161 atoms): 403 to 1,160 s each on 16 vCPUs (AMD EPYC, Intel Xeon)."]}